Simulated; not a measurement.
{"formula": "CuP2O6", "space_group": "C2/c", "property": "electronic permittivity and Born charges", "method": {"name": "HSE06 perturbation theory, with the ions held, on the structure from r²SCAN, in its magnetic order", "program": "dft", "known_error": "In our tests of HSE06 on 15 magnetic insulators, beside four in which it gave no value or didn't finish, the electronic permittivity was typically 6% from the measured one, and no crystal's mean error was much over 10%, except in two compounds of Eu, whose values were 20 and 51% too high."}, "notes": ["The indices and the reflectance, at normal incidence, hold well below the gap and above the vibrations, and the polarisability is by Clausius and Mossotti's relation. A single permittivity is a mean over directions, and the single index and the reflectance follow from the mean electronic permittivity. The principal indices are listed lowest first, and the birefringence is their spread.", "Tensors have x along a and y in the plane of a and b, and a Born tensor is that of the atom at its site's listed position, with a row for each direction of the field. An element's sites are numbered in the structure's order.", "The structure's stability wasn't tested in HSE06.", "The remaining notes are on the crystal's structure and ground state.", "A crystal with this formula and space group has been made, but this one began from another, predicted structure, and needn't have the same arrangement of atoms.", "r²SCAN can choose the wrong magnetic order, or give one to a crystal that really has none."], "caution": "The crystal's structure or ground state is in some doubt; see the notes after the results.", "values": {"electronic_permittivity": 2.38, "refractive_index": 1.54, "principal_refractive_indices": [1.475, 1.567, 1.586], "birefringence": 0.111, "reflectance_below_the_gap": 0.046, "electronic_polarisability_Å3_per_formula_unit": 9.75, "electronic_permittivity_tensor": [[2.44, 0, 0.14], [0, 2.46, 0], [0.14, 0, 2.25]], "born_charges_e": [{"site": "Cu", "mean": 2.11, "tensor": [[2.4, 0, 0.89], [0, 2.51, 0], [0.78, 0, 1.43]]}, {"site": "P", "mean": 3.67, "tensor": [[3.61, 0.33, -0.17], [-0.29, 3.7, -0.77], [0.02, 0.62, 3.71]]}, {"site": "O1", "mean": -1.5, "tensor": [[-1.56, -0.74, -0.22], [-0.64, -1.9, -0.15], [-0.34, -0.44, -1.05]]}, {"site": "O2", "mean": -1.47, "tensor": [[-2.05, 0.38, -0.51], [0.74, -1.28, 0.37], [-0.49, 0.06, -1.09]]}, {"site": "O3", "mean": -1.75, "tensor": [[-1.2, -0.5, 0.46], [-0.47, -1.77, 0.96], [0.42, 1.02, -2.29]]}]}, "structure": {"cell": {"a": 10.481, "b": 11.405, "c": 4.65, "beta": 111.29}, "sites": [["Cu", "4e", 0, 0.2095, 0.25], ["P", "8f", 0.2125, 0.4227, 0.5055], ["O", "8f", 0.1232, 0.3217, 0.5106], ["O", "8f", 0.1364, 0.0899, 0.3457], ["O", "8f", 0.1679, 0.4655, 0.1567]], "relaxed_in": "r²SCAN", "starting_structure": "a calculated one from the Alexandria database"}, "ground_state": {"method": "r²SCAN", "program": "dft", "energy_above_hull_meV_per_atom": 31, "magnetic_order": "antiferromagnetic", "kind_of_order_is_decided_in_this_method": false}, "notes_on_the_results": {"notes": ["The remaining notes are on the crystal's structure and ground state.", "The crystal lies 31 meV per atom above another structure of this formula, a measured one (COD 1007060) in space group C2/c too but with its atoms arranged differently.", "The magnetic order is undecided, since the lowest states are too close to rank with confidence.", "The gap depends on the order: in r²SCAN and on the same k-points, another state, with a net moment of 1.0 μB per formula unit, has a gap that is 0.08 eV narrower.", "Without a U, the gap in r²SCAN of a compound with moments on an open d shell can be several times too narrow."]}, "run_times": {"this_property": ["HSE06 single point (18 atoms, 24 k-points, spin-polarised): 45 s on 16 vCPUs (Intel Xeon).", "HSE06 DFPT permittivity and Born charges with their ground state (18 atoms, 24 k-points, further k-points of its own for the field's response, spin-polarised): 3.5 min on 32 vCPUs (Intel Xeon).", "Together these used 2.1 vCPU-hours."]}}